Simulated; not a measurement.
{"formula": "Ti2PtCu", "space_group": "P2_1/m", "property": "relaxed structure and formation energy", "method": {"name": "r²SCAN", "program": "dft", "known_error": "On alloys and other crystals with few anions or none in our tests, it missed measured formation enthalpies by 0.05 eV per atom and volumes by 1.5% on average. Its competing phases and elements may have used any of our builds. Put on one zero, their energies agreed within 0.13 meV per atom in nine of ten, but about one magnetic run in fifty ended in another state."}, "notes": ["A learned potential took the relaxation's first steps, and DFT finished it. No distortion of lower symmetry was looked for, except any that an order of spins or orbitals brings, so the crystal may be unstable against one.", "The values with spin–orbit coupling rest on a further run, with no atom moved and the spins started along c. All the others leave it out.", "The hull is built from a list of measured and predicted phases of these elements, in the same method. Most of those were relaxed by a learned potential and then loosely by DFT, which in a few left the potential's cell as it was.", "In our tests the cohesive energies of 22 transition metals missed by 0.4 eV per atom on average, and a compound carries its elements' errors in proportion.", "The states at the Fermi level are averaged over about 0.1 eV.", "A label such as Ti1 counts that element's sites, in the structure's order.", "The formation energy is relative to ω-Ti (lower in r²SCAN than its usual form), fcc Pt and fcc Cu.", "Our list of phases has no other structure of this formula, so none was compared.", "r²SCAN can give a metal moments that are too large, or that the real one lacks, and can choose the wrong order."], "values": {"formation_energy_eV_per_atom": -0.576, "energy_above_hull_meV_per_atom": 37, "cohesive_energy_eV_per_atom": 5.31, "band_gap_eV": 0.0, "states_at_fermi_level_per_eV_per_atom": 0.54, "unenhanced_sommerfeld_coefficient_mJ_per_K2_per_mol_of_atoms": 1.26, "density_g_per_cm3": 9.93, "volume_Å3_per_atom": 14.81, "magnetic_order": "antiferromagnetic", "kind_of_order_is_decided_in_this_method": true, "net_moment_μB_per_formula_unit": 0.0, "formation_energy_with_spin_orbit_eV_per_atom": -0.577, "band_gap_with_spin_orbit_eV": 0.0, "states_at_fermi_level_with_spin_orbit_per_eV_per_atom": 0.53, "dimensions_of_bonding": 3, "is_polar": false, "nearest_neighbours_Å": {"Ti–Cu": 2.65, "Ti–Pt": 2.66}, "neighbours": {"Ti1": "4 Cu (1 at 2.68, 2 at 2.74 and 1 at 2.75 Å), 4 Pt (2 at 2.69, 1 at 2.75 and 1 at 2.95 Å) and 4 Ti (1 at 2.71, 1 at 2.76 and 2 at 2.90 Å) [anticuboctahedron]", "Ti2": "4 Cu (1 at 2.65, 2 at 2.67 and 1 at 3.07 Å), 4 Pt (1 at 2.66, 2 at 2.72 and 1 at 2.75 Å) and 4 Ti (1 at 2.71, 1 at 2.76 and 2 at 2.99 Å) [anticuboctahedron]", "Pt": "8 Ti at 2.66 to 2.95 Å and 4 Cu (1 at 2.73, 1 at 2.74 and 2 at 2.80 Å) [anticuboctahedron]", "Cu": "8 Ti at 2.65 to 3.07 Å and 4 Pt (1 at 2.73, 1 at 2.74 and 2 at 2.80 Å) [anticuboctahedron]"}, "shortest_distances_of_other_pairs_Å": {"Cu–Cu": 3.87, "Pt–Pt": 3.92}, "lowest_mixture_of_other_formulas": [{"formula": "Ti5Pt3", "space_group": "P-4m2", "share_of_atoms": 0.625, "formation_energy_eV_per_atom": -0.866, "structure_is_by_analogy": true}, {"formula": "TiCu4", "space_group": "Pnma", "share_of_atoms": 0.312, "formation_energy_eV_per_atom": -0.091, "structure_is_from": "the Materials Project"}, {"formula": "Ti3Pt", "space_group": "Pm-3n", "share_of_atoms": 0.062, "formation_energy_eV_per_atom": -0.694, "structure_is_from": "the Materials Project"}], "energy_above_that_mixture_meV_per_atom": 37}, "structure": {"cell": {"a": 4.841, "b": 4.485, "c": 5.466, "beta": 92.89}, "sites": [["Ti", "2e", 0.187, 0.25, 0.4814], ["Ti", "2e", 0.2015, 0.25, 0.9771], ["Pt", "2e", 0.679, 0.25, 0.7564], ["Cu", "2e", 0.6665, 0.25, 0.2554]], "relaxed_in": "r²SCAN", "before_relaxation": {"source": "a calculated one from the Alexandria database", "space_group": "P2_1/m", "cell": {"a": 4.859, "b": 4.566, "c": 5.423, "beta": 92.15}, "sites": [["Ti", "2e", 0.1949, 0.25, 0.4804], ["Ti", "2e", 0.1957, 0.25, 0.9836], ["Pt", "2e", 0.6812, 0.25, 0.7531], ["Cu", "2e", 0.6747, 0.25, 0.2528]]}}, "run_times": {"relaxation_and_ground_state": ["The learned potential PET-MAD, first guess at the structure, which DFT may not use (8 atoms): 14 s on 4 vCPUs (AMD EPYC).", "r²SCAN single point, 13 runs (8 atoms): from 13 s (280 k-points, light settings) to 46 s (280 k-points, spin-polarised, light settings) on 4 vCPUs (AMD EPYC), summing to 5.6 min.", "r²SCAN single point, 26 runs (spin-polarised): from 13 s to 39 s (both of those: 16 atoms, 144 k-points, light settings) on 16 vCPUs (AMD EPYC), summing to 10 min.", "r²SCAN relaxation, 8 runs (spin-polarised): from 25 s (8 atoms, 320 k-points, 6 steps) to 1.7 min (16 atoms, 168 k-points, 21 steps) on 16 vCPUs (AMD EPYC), summing to 6.9 min.", "r²SCAN single point, 4 runs (8 atoms, 280 k-points, spin-polarised, light settings): 74 s to 5.2 min each on 4 vCPUs (AMD EPYC), summing to 15 min.", "r²SCAN single point, 3 runs (16 atoms, spin-polarised, light settings): from 34 s (140 k-points) to 7.6 min (144 k-points) on 16 vCPUs (AMD EPYC), summing to 11 min.", "r²SCAN single point with band energies (16 atoms, 384 k-points, bands at 286 k-points, spin-polarised): 62 s on 16 vCPUs (AMD EPYC).", "r²SCAN single point with density of states (16 atoms, 80 k-points, 640-point k-mesh for the density of states, spin-polarised): 31 s on 16 vCPUs (AMD EPYC).", "r²SCAN+SOC single point with density of states (16 atoms, 80 k-points, 640-point k-mesh for the density of states): 1.9 min on 16 vCPUs (AMD EPYC).", "Together these used 9.8 vCPU-hours."]}}